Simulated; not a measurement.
{"formula": "K2CuSbCl6", "space_group": "P1", "property": "refractive index and optical absorption", "method": {"name": "r²SCAN+rVV10 by independent particles, moved to HSE06's gap, without excitons, local fields, phonons or spin–orbit coupling", "program": "dft", "known_error": "In our tests on 54 crystals with direct gaps over 1.2 eV, it missed the refractive index measured below the gap by 3% on average, while Abbe numbers were about a quarter too high, and absorption near the edge was often only half the measured."}, "notes": ["Local fields, which are strong in a molecule or a molecular ion, would lower the index most along its bonds, and can halve the birefringence. If p, d or f levels of Sb form a band edge, spin–orbit coupling mixes them, which can brighten a weak or forbidden transition, though not one that parity forbids, and can shrink the spread between polarisations.", "The onsets share the error of HSE06's gap. In our tests on 80 compounds of Cu or Ag, HSE06 missed the measured gap by 0.35 eV on average, and was usually too narrow.", "Coordinates of k are in the reciprocal axes of the conventional cell.", "The remaining notes are on the crystal's structure and ground state.", "r²SCAN binds monovalent Cu in halides too weakly against divalent Cu and the metal, by 0.3 to 0.5 eV for each Cu atom in our tests against measurement. So it makes the real CuCl, CuBr and CuI unstable, and halides with less Cu too stable.", "r²SCAN+rVV10 puts Cu's and Ag's filled d levels too high, so such a compound's gap is typically 1 to 2 eV too narrow, and can close.", "With spin–orbit coupling a gap in r²SCAN+rVV10 is usually too narrow, so it needn't be nearer the real one than the gap without."], "caution": "Some of these results are doubtful; see the notes after them.", "values": {"refractive_index_at_long_wavelengths": 1.93, "electronic_permittivity": 3.73, "refractive_index_at_589_nm": 2.04, "refractive_index_at_589_nm_by_polarisation": {"at 51° from a": 1.95, "at 50° from a": 1.99, "at 36° from c": 2.17}, "birefringence_at_long_wavelengths": 0.142, "birefringence_at_589_nm": 0.224, "abbe_number": 9.6, "onset_of_direct_absorption_at_1_per_μm_eV": 3.21, "onset_above_band_gap_eV": 0.15, "onset_of_direct_absorption_at_10_per_μm_eV": 3.29, "direct_absorption_at_589_nm_per_μm": 0, "efficiency_of_an_ideal_solar_cell_0.5_μm_thick_by_direct_absorption_percent": 2.6}, "structure": {"cell": {"a": 6.57, "b": 7.446, "c": 7.366, "alpha": 120.31, "beta": 100.22, "gamma": 105.48}, "sites": [["K", "1a", 0, 0, 0], ["K", "1a", 0.3607, 0.8225, 0.4607], ["Cu", "1a", 0.771, 0.5773, 0.2369], ["Sb", "1a", 0.1763, 0.4071, 0.7127], ["Cl", "1a", 0.4073, 0.2629, 0.4821], ["Cl", "1a", 0.3941, 0.3792, 0.0359], ["Cl", "1a", 0.4488, 0.8164, 0.9053], ["Cl", "1a", 0.8754, 0.9438, 0.5415], ["Cl", "1a", 0.9397, 0.4133, 0.3776], ["Cl", "1a", 0.9535, 0.5895, 1.0029]], "relaxed_in": "r²SCAN+rVV10", "starting_structure": "a calculated one from the Alexandria database"}, "ground_state": {"method": "r²SCAN+rVV10", "program": "dft", "energy_above_hull_meV_per_atom": 38, "magnetic_order": "none"}, "notes_on_the_results": {"notes": ["Every transition is moved up by 1.07 eV, which makes the least direct gap 3.21 eV, as in HSE06. The band gap in HSE06 is 3.06 eV, and without phonons nothing is absorbed between the two.", "The transition across r²SCAN+rVV10's least direct gap, at the zone-boundary point k = (0.5, −0.5, 0), is weak: its Kane energy 2|p|²/m is 0.59 eV, as a mean over polarisations. The first transition at that point whose mean Kane energy is 1 eV or more lies 1.98 eV higher. But absorption is strong just above that gap, so the transition across the least direct gap doesn't describe the edge.", "Some polarisation reaches 1 per μm at 3.21 eV, and at 3.34 eV all of them do, a spread of 0.13 eV. The first polarisation lies at 28° from b and the last at 30° from a, 90° apart.", "Up to 10 eV, the mean ε₂, smoothed by 0.1 eV, has peaks of 3.7 at 4.2 eV, 2.7 at 6.0 eV and 3.9 at 7.9 eV.", "Sunlight (AM1.5G) offers 1.5 mA/cm² above the band gap of 3.06 eV, of which a film 500 nm thick on a mirror, with no reflection at its front, absorbs 1.0 by direct transitions. With only the radiative loss of a perfect absorber with that gap, a film's efficiency would be 2.6%.", "Spin–orbit coupling, which is left out, narrows the least direct gap by 0.10 eV, and may move the onsets by as much."]}, "run_times": {"this_property": ["HSE06 single point with band energies (10 atoms, 36 k-points, bands at 10 k-points): 62 s on 16 vCPUs (Intel Xeon).", "r²SCAN+rVV10 single point with independent-particle optics (10 atoms, 64 k-points, 97 bands, k·p interpolation between the k-points): 96 s on 4 vCPUs (Intel Xeon).", "r²SCAN+rVV10 single point with independent-particle optics (10 atoms, 64 k-points, 1 k-point for the optics, 19 empty bands): 83 s on 4 vCPUs (Intel Xeon).", "Together these used 28 vCPU-minutes."]}}